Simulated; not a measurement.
{"material": "amorphous Ta₆₉La₃₁ oxide", "family": "optical oxide films and glasses", "design": {"base": "Ta", "second": "La", "second_percent": 31, "third": null, "third_percent": 0, "fourth": null, "fourth_percent": 0}, "nominal_atomic_percent": {"La": 9.72, "O": 68.65, "Ta": 21.63}, "method": "One cell of this glass, which learned potentials quenched from the melt and DFT then relaxed. One cell's values scatter about the glass's. Springs kept the hot anions from pairing. So fast a quench leaves more disorder than a real glass has, and the composition may really crystallise or unmix. VASP then calculated the cells in r²SCAN+rVV10 at one k-point, without spin. A cell counts as relaxed if no force is over 0.15 eV/Å. A learned potential proposes how the ions follow a strain or a field, and directions in which it slides are pinned. That can leave one cell's modulus a fifth too high. The moduli are Voigt's averages, an upper bound. Neighbours are counted within 1.32 times the cation's usual distance to its three nearest anions, and their means are over the cations. The mean bond length averages each kind of bond's median. The formation energy is from the elements' crystals and molecules, whose runs had their own cutoff and k-meshes, with no correction. The electrons' responses are plain r²SCAN's. The spectrum is of independent electrons on a finer mesh, with the empty bands raised by HSE06's shift. Tauc's line is fitted where α is 30,000 to 200,000 per cm, and no gap is given where it ends well below the cells' lowest transitions. The index is at 633 nm, from ε∞ in a finite field, with that spectrum's dispersion.", "check_against_measurements": {"summary": "Against measurements on dense films and bulk glasses of oxides and oxynitrides, this method's mean error, and its root-mean-square error in a change, were: density 1% low and 5% (45 cases); Young's modulus 18% low and 21% (29 cases); index 1% high and 3% (34 cases); dielectric constant κ 3% low and 37% (76 cases); Tauc gap 13% low and 23% (31 cases, and 1 with no value). Over amorphous materials of all sorts, they were 1% high and 2% for 50 bond lengths, and 1% high and 13% for 53 coordination numbers. No formation energy or thermal conductivity was compared.", "properties": {"density": {"bar": "met", "least_change_taken_as_resolved": "12%"}, "Young's modulus": {"bar": "missed, with an error in a change of 21% (23% among films), against a bar of 11% and 64% for predicting no change", "least_change_taken_as_resolved": "26%"}, "refractive index": {"bar": "missed, with an error in a change of 4.1% among films, against a bar of 3.5% and 19% for predicting no change", "least_change_taken_as_resolved": "7%"}, "dielectric constant κ": {"bar": "missed, with an error in a change of 37% (45% among films), against a bar of 15% and 90% for predicting no change", "least_change_taken_as_resolved": "57%"}, "Tauc gap": {"bar": "missed, with an error in a change of 23%, against a bar of 9% and 39% for predicting no change", "least_change_taken_as_resolved": "26%"}, "mean bond length": {"bar": "missed, with an error in a change of 2.7% among films, against a bar of 2% and 22% for predicting no change", "least_change_taken_as_resolved": "4%"}, "mean coordination number": {"bar": "missed, with an error in a change of 13% (15% among films), against a bar of 10% and 69% for predicting no change", "least_change_taken_as_resolved": "17%"}}}, "known_limit": "In the comparison with measurements, five of nine films with much La or Zr had a calculated κ of 1.6 to 1.8 times the measured one, though two of LaLuO₃ had a third too little. So a rise in κ that comes from adding either may not be real.", "atoms_in_the_cell": {"La": 10, "O": 70, "Ta": 22}, "density_g_per_cm3": 7.788, "youngs_modulus_gpa": 109.647, "mean_coordination": 6.594, "mean_bond_length_angstrom": 2.189, "formation_energy_ev_per_atom": -3.301, "bulk_modulus_gpa": 88.69, "shear_modulus_gpa": 42.369, "failures": [], "structure_from_the_learned_potential": {"cubic_cell_side_angstrom": 11.347, "positions_angstrom": {"La": [[2.983, 0.844, 11.223], [1.891, 8.505, 4.371], [11.03, 1.078, 9.475], [7.331, 5.42, 3.097], [5.019, 11.101, 7.215], [1.468, 3.765, 2.912], [4.767, 3.812, 8.801], [6.784, 6.787, 6.909], [1.864, 6.489, 7.823], [8.656, 9.521, 1.375]], "O": [[10.444, 8.245, 0.397], [8.219, 4.087, 9.951], [2.24, 1.604, 2.401], [5.585, 8.819, 8.124], [7.997, 3.016, 4.033], [9.503, 1.246, 5.305], [1.71, 9.145, 11.284], [3.142, 3.574, 4.557], [8.32, 9.345, 10.264], [0.634, 0.336, 0.427], [9.21, 6.517, 10.17], [5.052, 1.175, 3.751], [10.409, 11.303, 7.381], [1.645, 10.595, 3.106], [0.148, 6.557, 5.906], [10.223, 2.87, 11.2], [1.162, 2.198, 7.667], [3.055, 8.347, 9.006], [5.564, 5.476, 5.08], [2.771, 6.775, 0.088], [6.421, 9.124, 2.72], [5.153, 5.882, 1.941], [2.511, 1.018, 5.256], [2.02, 11.205, 9.278], [3.848, 8.321, 2.41], [3.146, 6.984, 5.898], [0.366, 5.442, 0.365], [6.773, 0.873, 6.028], [7.709, 1.704, 1.602], [7.675, 6.913, 1.128], [7.886, 4.303, 1.0], [10.226, 10.765, 2.419], [4.522, 6.178, 8.401], [9.052, 5.813, 7.431], [10.147, 4.736, 3.91], [8.826, 0.679, 10.746], [5.776, 3.278, 2.429], [2.764, 5.93, 3.593], [3.735, 10.126, 4.676], [9.598, 8.315, 7.806], [8.313, 6.435, 5.04], [6.683, 6.92, 9.645], [8.868, 2.057, 7.994], [7.423, 11.084, 8.293], [10.943, 9.923, 9.571], [6.519, 10.578, 0.49], [0.594, 3.005, 5.099], [4.305, 2.738, 11.074], [3.962, 1.985, 7.36], [3.044, 4.464, 6.856], [8.771, 8.525, 3.55], [6.386, 8.61, 5.497], [5.126, 0.037, 9.581], [5.712, 4.929, 10.867], [1.349, 7.383, 2.176], [7.537, 11.294, 3.572], [9.655, 3.799, 6.222], [2.07, 4.839, 9.435], [1.055, 9.037, 7.44], [11.201, 9.369, 5.054], [10.884, 2.114, 2.846], [8.689, 10.098, 5.969], [6.788, 1.976, 10.29], [0.462, 7.478, 9.65], [1.385, 2.538, 10.61], [3.094, 4.496, 1.386], [6.904, 4.288, 7.675], [4.956, 8.458, 11.233], [4.05, 10.989, 1.753], [10.676, 4.092, 8.874]], "Ta": [[8.402, 2.597, 0.007], [4.873, 4.016, 0.965], [8.739, 4.003, 8.085], [0.578, 4.168, 10.281], [1.494, 9.441, 9.437], [4.887, 7.751, 9.41], [0.379, 0.405, 2.224], [0.813, 7.389, 0.367], [3.374, 6.591, 1.833], [6.967, 0.081, 10.134], [8.431, 0.566, 6.795], [9.751, 8.311, 9.739], [6.875, 1.707, 3.278], [5.139, 9.499, 1.46], [9.904, 5.67, 5.634], [7.58, 9.528, 4.442], [3.337, 0.31, 3.699], [3.729, 5.317, 5.189], [7.617, 5.849, 10.977], [2.374, 2.555, 6.4], [10.148, 2.79, 4.532], [10.679, 9.55, 6.779]]}}, "structure_relaxed_by_dft": {"cubic_cell_side_angstrom": 11.143, "positions_angstrom": {"La": [[2.981, 0.65, 0.02], [2.01, 8.225, 4.274], [10.783, 1.086, 9.228], [7.341, 5.597, 3.095], [4.883, 10.582, 6.861], [1.614, 3.863, 2.72], [4.472, 3.538, 8.659], [6.298, 6.939, 6.909], [1.932, 6.311, 7.661], [8.972, 10.026, 1.241]], "O": [[10.291, 8.16, 0.274], [8.009, 3.939, 9.836], [2.274, 1.569, 2.248], [5.375, 8.658, 8.377], [7.896, 3.028, 3.816], [9.621, 1.543, 5.249], [1.717, 9.106, 11.012], [3.246, 3.466, 4.353], [8.126, 9.218, 9.781], [0.109, 0.157, 0.687], [9.049, 6.336, 9.89], [4.887, 1.07, 4.15], [10.303, 11.099, 7.089], [1.659, 10.323, 2.958], [0.156, 6.46, 5.989], [9.929, 2.822, 11.094], [0.986, 2.228, 7.452], [3.027, 8.262, 8.787], [5.692, 5.355, 5.021], [2.904, 6.777, 10.918], [6.296, 8.032, 3.068], [5.203, 5.641, 2.045], [1.92, 1.126, 4.853], [1.965, 11.14, 9.103], [3.824, 8.284, 2.593], [3.386, 6.856, 5.851], [0.409, 5.377, 0.354], [7.067, 1.008, 5.319], [7.746, 1.379, 1.742], [7.735, 6.596, 1.078], [7.162, 3.99, 0.968], [9.964, 11.015, 3.059], [4.365, 6.021, 8.394], [8.405, 5.78, 7.368], [9.629, 5.146, 3.986], [8.655, 0.539, 10.513], [5.498, 2.746, 2.457], [2.95, 5.915, 3.474], [3.466, 10.03, 4.936], [9.556, 8.008, 7.475], [8.098, 7.107, 5.093], [6.549, 6.864, 9.51], [8.77, 1.985, 7.821], [7.16, 11.013, 7.874], [10.728, 9.757, 9.239], [6.523, 10.069, 0.47], [0.614, 3.55, 4.952], [4.235, 2.588, 10.945], [3.732, 1.771, 7.019], [3.03, 4.352, 6.652], [8.854, 8.54, 3.046], [6.165, 8.937, 5.711], [4.924, 11.033, 9.552], [5.444, 4.94, 10.57], [1.568, 7.184, 1.977], [6.801, 10.512, 3.154], [9.406, 4.025, 6.154], [2.048, 4.594, 9.239], [1.197, 8.97, 7.129], [11.014, 8.971, 4.772], [10.78, 2.45, 2.772], [8.673, 9.926, 5.649], [6.635, 1.746, 10.108], [0.494, 7.357, 9.372], [1.298, 2.373, 10.556], [3.19, 4.598, 1.197], [6.583, 3.848, 7.594], [4.975, 7.907, 0.462], [4.239, 10.771, 1.979], [10.406, 4.027, 8.758]], "Ta": [[8.139, 2.368, 0.101], [4.977, 3.861, 0.979], [8.415, 3.885, 7.933], [0.529, 4.028, 10.134], [1.491, 9.36, 9.123], [4.626, 7.435, 9.62], [0.382, 0.559, 2.439], [0.87, 7.317, 0.241], [3.609, 6.648, 1.603], [6.776, 10.971, 9.798], [8.468, 0.573, 6.488], [9.559, 8.098, 9.474], [6.705, 1.564, 3.398], [5.44, 9.276, 1.882], [9.542, 5.982, 5.771], [7.567, 9.015, 4.263], [3.235, 0.303, 3.695], [3.851, 5.177, 5.006], [7.405, 5.646, 10.704], [2.194, 2.531, 6.15], [9.949, 3.137, 4.402], [10.571, 9.315, 6.482]]}}, "run_times": ["melt and quench on the learned potential PET-MAD-S 1.6 (with VASP's single points, to correct its pressure), 6 runs (102 atoms): 4,970 to 8,666 s each on 4 vCPUs (AMD EPYC, Intel Xeon).", "r²SCAN+rVV10 relaxation in VASP, 6 runs (102 atoms): 868 to 3,652 s each on 16 vCPUs (AMD EPYC, Intel Xeon).", "r²SCAN response to a field in VASP, 4 runs (102 atoms): 2,252 to 4,340 s each on 16 vCPUs (AMD EPYC, Intel Xeon).", "r²SCAN+rVV10 force constants in VASP, 4 runs (102 atoms): 817 to 1,927 s each on 16 vCPUs (AMD EPYC).", "r²SCAN+rVV10 elastic constants in VASP, with no result: 1,666 s on 16 vCPUs (AMD EPYC).", "HSE06 levels in VASP, 4 runs (102 atoms): 387 to 730 s each on 16 vCPUs (AMD EPYC).", "r²SCAN optical spectrum in VASP, 4 runs (102 atoms): 816 to 1,648 s each on 16 vCPUs (AMD EPYC, Intel Xeon).", "r²SCAN+rVV10 elastic constants in VASP, 5 runs (102 atoms): 1,815 to 3,000 s each on 16 vCPUs (AMD EPYC)."]}